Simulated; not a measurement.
{"formula": "Cs3KTc2O8", "space_group": "C2/m", "property": "effective masses", "method": {"name": "r²SCAN without spin–orbit coupling or phonons, as the bare bands' conductivity masses, averaged over each edge's carriers at 300 K", "program": "The DFT code and BoltzTraP2 26.3.1"}, "notes": ["A carrier's mass is the harmonic mean over directions.", "The distance to the next band is the least at one k-point, among the states within 0.1 eV of the edge.", "A density-of-states mass is that of one band with both spins which would hold as many carriers.", "The moments are held in their order, which a real crystal may have lost at 300 K. Another order, even of nearly the same energy, can halve or double a heavy mass.", "Coordinates of k are in the reciprocal axes of the conventional cell.", "The remaining notes are on the crystal's structure and ground state.", "r²SCAN can choose the wrong magnetic order, or give one to a crystal that really has none."], "caution": "Some of these results are doubtful; see the notes after them.", "structure": {"cell": {"a": 11.128, "b": 6.459, "c": 8.382, "beta": 90.25}, "sites": [["Cs", "2a", 0, 0, 0], ["Cs", "4i", 0.3335, 0, 0.3388], ["K", "2c", 0, 0, 0.5], ["Tc", "4i", 0.3327, 0, 0.7852], ["O", "4i", 0.1828, 0, 0.7098], ["O", "4i", 0.3227, 0, 0.9929], ["O", "8j", 0.0915, 0.2823, 0.2956]], "relaxed_in": "r²SCAN", "starting_structure": "a calculated one from the Alexandria database"}, "values": {"electron_mass_mₑ": 4.1, "electron_masses_by_direction_mₑ": {"along b": 3.5, "at 11° from a": 3.6, "at 11° from the normal to the ab plane": 5.5}, "electron_density_of_states_mass_mₑ": 2.1, "effective_density_of_conduction_states_at_300_K_per_cm3": 7.8e+19, "conduction_bottom_at": "zone-boundary point k = (1, 0, 0)", "distance_to_the_next_conduction_band_of_its_spin_eV": 0.03, "distance_to_the_conduction_bottom_of_the_other_spin_eV": 0.4, "hole_mass_mₑ": 8.8, "hole_masses_by_direction_mₑ": {"along b": 5.0, "at 2° from a": 9.0, "at 2° from the normal to the ab plane": 33}, "hole_density_of_states_mass_mₑ": 5.7, "effective_density_of_valence_states_at_300_K_per_cm3": 3.4e+20, "valence_top_at": "zone-boundary point k = (1, 0, 0)", "distance_to_the_next_valence_band_of_its_spin_eV": 0.02, "distance_to_the_valence_top_of_the_other_spin_eV": "over 3"}, "ground_state": {"method": "r²SCAN", "program": "dft", "energy_above_hull_meV_per_atom": 0, "magnetic_order": "ferromagnetic", "kind_of_order_is_decided_in_this_method": false}, "notes_on_the_results": {"notes": ["Holes, whose edge lies at the zone-boundary point k = (1, 0, 0): 5.05 mₑ along b, 8.99 at 2° from a and 32.6 at 2° from the normal to the ab plane, with a harmonic mean of 8.83. Their density-of-states mass, that of one band with both spins which would hold as many carriers as all their valleys do, is 5.69 mₑ. At the edge's own wavevector, the next band of its spin lies 0.11 eV lower. Among the states within 0.1 eV of the edge, that vertical distance falls to about 0.02 eV. The other spin's edge lies about 3.39 eV lower.", "The gap of these bands, 0.16 eV, is well under HSE06's, 1.56, but HSE06 can overstate the gaps of such compounds, so either may be the nearer.", "The real crystal may be a metal, without these band edges.", "The remaining notes are on the crystal's structure and ground state.", "The crystal's relaxation began in space group P-3m1 with 14 atoms in the primitive cell, and didn't keep that symmetry.", "The magnetic order is undecided, since the lowest states are too close to rank with confidence.", "Without a U, the gap in r²SCAN of a compound with moments on an open d shell can be several times too narrow."], "on_the_method": {"known_error": "We have no test on magnets or on bands as narrow as its electrons' and holes', whose masses depend strongly on the functional, and whose real carriers often hop as small polarons."}}, "run_times": {"this_property": ["r²SCAN single point with band energies, 5 runs (14 atoms, 144 k-points, spin-polarised): from 14 s (bands at 1 k-point) to 65 s (bands at 259 k-points) on 16 vCPUs (Intel Xeon), summing to 3.2 min.", "BoltzTraP2, band interpolation and Boltzmann transport (14 atoms, 5 bands, 284 irreducible k-points): 3 s on 4 vCPUs (AMD EPYC).", "Together these used 52 vCPU-minutes."]}}